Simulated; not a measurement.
{"formula": "AcCrPoO6", "space_group": "P-31c", "property": "magnetocrystalline anisotropy and orbital moments", "method": {"name": "r²SCAN with spin–orbit coupling, in the projected form, by second variation", "program": "dft", "known_error": "On insulators with first-row d³ or high-spin d⁵ ions in our tests, it missed the measured anisotropy by up to 0.35 meV per magnetic atom. On eight of those in the DFT code, second variation missed by up to 0.13 meV, which was half of that crystal's measured value, and gave the wrong sign for one with a tiny anisotropy. r²SCAN has no unique form for spins that can tilt. On 60 random magnets with small cells, in the DFT code but with older PAW data and coarser k-meshes, the spin–orbit part in its multicollinear form, which we trust less, differed from the projected form's by a median of 21%, and had the other sign for 6. In the projected form, second variation came within 10% of self-consistent runs for 56 of the 58 of those that had both."}, "notes": ["These values belong to the calculated collinear order, which may well not be the real one, and another order would have others.", "With so heavy an element, second variation can be a third off a self-consistent result.", "The anisotropy is for 0 K, and includes the dipolar energy. We haven't tested the orbital moments against measurements.", "The remaining notes are on the crystal's structure and ground state.", "Nearly all the compounds of Po from which the hull is built are copies of like elements' compounds, so a missing competing phase is likelier than usual.", "r²SCAN can choose the wrong magnetic order, or give one to a crystal that really has none."], "caution": "The crystal's structure or ground state is in some doubt; see the notes after the results.", "structure": {"cell": {"a": 5.327, "c": 10.792}, "sites": [["Cr", "2c", "1/3", "2/3", 0.25], ["Ac", "2b", 0, 0, 0], ["Po", "2d", "2/3", "1/3", 0.25], ["O", "12i", -0.0163, 0.3649, 0.6462]], "relaxed_in": "r²SCAN", "starting_structure": "a guess, made by putting other elements into another crystal's structure, with its cell estimated from like compounds, by learned potentials and a fit to DFT's volumes"}, "values": {"anisotropy_constant_MJ_per_m3": 0.11, "anisotropy_energy_meV_per_magnetic_atom": 0.088, "easy_axis": "[0.07 0 1]", "hard_axis": "[1 0 −0.02]", "direction_is_clear_of_the_known_error": false, "orbital_moments_μB": {"spins along [0.07 0 1]": {"Cr": -0.029}, "spins along [120]": {"Cr": -0.032}}}, "ground_state": {"method": "r²SCAN", "program": "dft", "energy_above_hull_meV_per_atom": 143, "magnetic_order": "antiferromagnetic"}, "notes_on_the_results": {"notes": ["In the calculated order, spins are opposed in 2/3 of the Cr–Cr pairs at 5.33 Å and in 2/3 at 6.21 Å. The real crystal's pattern can be another.", "Spin–orbit coupling is added to the collinear state by second variation. In r²SCAN the spin moments within atomic spheres are Cr ±2.17 μB. Without spin–orbit coupling, and on a rough k-mesh, the gap is about 0.8 eV.", "The easiest direction comes out as [0.07 0 1]. Spins along [120] cost 0.088 meV per magnetic atom more, and along [1 0 −0.02], the hardest, 0.162. The barrier between the first two is K = 0.106 MJ/m³, to within about 0.001 from the k-points and their smearing. In our tests on insulators semilocal functionals have missed by as much as this K, so which direction is easiest is in some doubt. The order has less symmetry than the crystal, and this is for the domain whose spins are reversed by the shortest step along [110] and kept by that along a.", "In meV per magnetic atom, the energy along [120] less that along [0.07 0 1] is made of +0.080 from spin–orbit coupling in second variation and +0.008 from the dipolar fields between the atoms (without a sample's shape). Half the change in each element's spin–orbit energy is Cr +0.037, Ac −0.033, Po +0.089, O +0.002. That splits what two elements cause together equally between them, and would add up to the first part if second order were exact.", "Orbital moments are means over a site's atoms, projected on orthogonalised (Löwdin) atomic orbitals, in second variation, and positive where parallel to the atom's spin.", "The dipolar part is summed over the spin density of the run without spin–orbit coupling. It leaves out each atom's field on itself, taking an atom to be all the points that lie nearest to it. With touching spheres as the atoms, it would be +0.009 meV per magnetic atom, in place of +0.008.", "In its projected form, r²SCAN sees the spin density only along the direction that is being tested, so a tilt of the spins away from that direction has no exchange field.", "The finest k-mesh has 360 points, with a smearing of 0.05 eV. The directions are compared by their free energies at that smearing. The PAW data and the cutoff, of 594 eV, are the defaults of the DFT code.", "The remaining notes are on the crystal's structure and ground state.", "A non-collinear magnetic order, of which none was calculated, is likely to be lower.", "The ground state's band edges weren't searched for again with spin–orbit coupling, so its gap with that may be too wide.", "Without a U, the gap in r²SCAN of a compound with moments on an open d shell can be several times too narrow."]}, "run_times": {"this_property": ["r²SCAN single point (36 atoms, 45 k-points, spin-polarised): 23 s on 8 vCPUs (Intel Xeon).", "NumPy and SciPy, dipolar sum over the spin density: 15 s on 8 vCPUs (Intel Xeon).", "r²SCAN single point with force-theorem magnetic anisotropy, continued from the converged state (36 atoms, 45 k-points, 360-point k-mesh for the non-self-consistent bands, spin-polarised): 6.9 min on 8 vCPUs (Intel Xeon).", "Together these used 60 vCPU-minutes."]}}